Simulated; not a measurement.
{"material": "amorphous SiO₂/largely crystalline HfO₂ with an oxide layer of 75% P and 25% La", "family": "dipole layers between amorphous silica and largely crystalline hafnia", "design": {"dopant": "La", "codopant": "P", "share": 75}, "added_cations_1e14_per_cm2": {"La": 1.81, "P": 5.44}, "method": "Learned potentials made this structure. NEP89 quenched the two films, and PET-MAD relaxed them, and then, with every mass set to 25 u, melted the middle of the stack at 5000 K, held it at 3200 K for 4.5 ps, cooled it to 1400 K in 9 ps and then to 100 K, and relaxed it. r²SCAN at 500 eV (PAW, Γ point, dipole correction) then relaxed it for up to 12 steps, towards 0.12 eV/Å. Atoms tagged 0 stayed where the potentials put them, and those tagged 2 moved as one body. The undoped stacks' and crystalline oxides' values were calculated beforehand in the DFT code, with the same PAW files. A threshold shift is the vacuum step of a blank, which is the same stack with a layer of HfO₂, less this stack's. In trials with P alone, no chain of bonds joined the silica to the hafnia in 3 of 16 cells. The shift of such a cell is that of two separate faces with the oxide between them, and not of a bonded gate stack.", "check_against_measurements": "This method missed its check: for six elements, differences between mean shifts were 0.32 V off, where 0.25 was allowed and predicting no change gives 0.44. That supports a large change's direction, and not its size. The other quantities are unchecked. No measured shift was compared for P.", "limits": "There is no silicon channel, gate metal or fixed charge, and the layer was put at the interface by hand. The potentials have no explicit long-range electrostatics. PET-MAD's energies favour large dipoles more than r²SCAN's do, so it probably exaggerates differences between layers. The slab's free faces can set its gap. The melt's height is fixed by an assumed volume for each oxide, which the added thickness mostly repeats.", "note": "This is one small glass. Its step scatters from glass to glass by 0.6 to 1.2 V, depending on the layer, so only the mean of many is a prediction. A state's shares are as the DFT code divides it among the atoms, and another division would give other shares.", "zero_of_the_shifts": "The blank only adds HfO₂ to HfO₂, which should shift nothing, yet its vacuum step lies 0.26 ± 0.05 V from that of the stack with no layer, for an unknown cause. So the zero of these shifts is unsure by about that much, and those from the blank were mostly more negative than the measured ones.", "threshold_shift_of_all_cells_V": {"mean": -0.51, "standard_error": 0.103, "cells": 127, "mean_from_the_stack_with_no_layer": -0.246}, "r2SCAN": {"vacuum_step_hafnia_less_silica_eV": -0.872, "slab_gap_eV": 4.224, "highest_filled_state_shares": {"O": 0.95, "Si": 0.0, "Hf": 0.05, "P": 0.0, "La": 0.0}, "lowest_empty_state_shares": {"O": 0.39, "Si": 0.0, "Hf": 0.61, "P": 0.0, "La": 0.0}, "threshold_shift_V": -0.746, "largest_force_left_eV_per_angstrom": 2.177, "dopants": {"La": {"effective_coordination_number": 5.59, "oxygen_bond_angstrom": 2.446, "share_of_its_oxygens_on_Si": 0.17, "share_of_its_oxygens_on_Hf": 0.42}, "P": {"effective_coordination_number": 3.87, "oxygen_bond_angstrom": 1.538, "share_of_its_oxygens_on_Si": 0.09, "share_of_its_oxygens_on_Hf": 0.55}}, "Si_O_Si_bridges": 46, "oxygens_on_one_Si": 4, "O_O_bonds": 0}, "structure_from_the_learned_potentials": {"cell_angstrom": [10.5, 10.5, 30.0], "elements": "O O O O Si O Si O O O O O Si O O Si Si Si O Si Si O O O Si O Si O O Si O O O Si O O O O O Si Si O O Si O O O O O Si Si O O O O O O Si Si O Si O O O Si Si O O Si O O Si O O Hf Hf O O O O O O O O O Hf Hf O Hf O Hf Hf Hf Hf O O Hf O Hf O O O O O O O O Hf Hf O Hf Hf Hf O O O Hf O O O O O O Hf O Hf O O O O O O Hf Hf O O O Hf O O O O Hf Hf O P O O P O O O O O O La P P O O La P O O O O P O O O", "tags": "10110000110111101011100100001110110111110001000101110100000011100101001011211212112221121211122221221211121222221122222121121111121221211112221211111111111111111111111111", "positions_angstrom": [[3.609, 9.466, 9.711], [8.443, 6.073, 7.713], [6.06, 5.373, 12.131], [5.092, 10.012, 11.742], [9.724, 2.888, 8.195], [2.887, 0.908, 7.899], [4.263, 3.494, 6.867], [10.034, 6.24, 5.704], [0.833, 9.259, 9.969], [0.745, 0.523, 11.94], [4.219, 4.968, 6.2], [8.992, 6.35, 12.675], [3.542, 0.595, 9.36], [5.197, 5.275, 9.688], [0.991, 5.804, 11.991], [7.697, 0.242, 5.724], [1.952, 1.661, 11.951], [8.454, 5.959, 6.08], [7.296, 0.994, 11.241], [2.154, 4.764, 11.598], [4.698, 6.201, 12.603], [3.634, 6.554, 8.062], [2.22, 6.694, 5.898], [9.032, 2.1, 9.48], [1.938, 1.7, 6.813], [7.77, 4.581, 5.49], [6.352, 8.117, 5.984], [4.83, 7.526, 5.84], [7.796, 5.568, 10.106], [6.036, 0.22, 10.607], [6.768, 3.306, 10.501], [3.028, 2.708, 6.111], [8.923, 8.833, 8.874], [9.081, 5.664, 9.135], [8.655, 2.882, 7.007], [8.85, 2.976, 12.065], [4.449, 7.455, 11.586], [3.466, 5.147, 12.48], [2.765, 1.317, 10.603], [8.082, 2.358, 10.806], [7.491, 9.409, 8.368], [9.236, 10.458, 5.281], [0.541, 7.594, 7.798], [0.998, 9.455, 11.561], [6.641, 9.567, 5.252], [3.904, 3.24, 8.459], [10.012, 4.357, 8.829], [6.672, 9.548, 9.724], [6.643, 8.289, 7.567], [3.772, 5.054, 8.998], [6.45, 4.871, 10.605], [2.501, 9.082, 12.013], [7.672, 0.173, 7.359], [10.474, 8.307, 12.199], [0.144, 10.117, 7.566], [0.609, 8.67, 5.397], [5.844, 3.1, 6.696], [0.024, 8.908, 8.646], [0.727, 7.261, 6.198], [7.322, 1.73, 5.172], [10.211, 6.724, 11.674], [1.623, 3.249, 11.858], [2.541, 4.997, 10.026], [1.306, 0.767, 5.641], [0.179, 10.134, 5.935], [3.932, 8.965, 11.253], [0.671, 2.4, 7.614], [4.954, 6.656, 14.137], [3.73, 6.478, 6.464], [7.495, 7.1, 5.438], [5.094, 1.07, 9.574], [7.357, 3.101, 6.079], [7.736, 8.294, 15.194], [10.461, 1.859, 21.21], [7.412, 7.147, 24.4], [0.54, 3.855, 20.628], [10.052, 8.819, 21.178], [8.56, 1.897, 24.827], [8.804, 3.632, 20.089], [8.886, 3.648, 23.014], [2.158, 4.912, 20.588], [10.386, 3.999, 14.97], [3.31, 5.394, 24.825], [0.913, 3.644, 22.822], [0.874, 8.896, 24.78], [0.88, 10.366, 20.812], [9.289, 1.852, 19.218], [8.562, 8.895, 24.828], [6.886, 4.127, 20.724], [6.161, 3.649, 22.815], [3.7, 9.309, 19.512], [1.897, 1.205, 18.096], [9.101, 7.368, 19.942], [7.413, 3.647, 24.401], [3.316, 8.901, 24.824], [6.12, 8.898, 24.769], [4.752, 8.899, 23.294], [8.82, 5.793, 15.464], [10.004, 8.898, 23.305], [3.315, 1.898, 24.824], [7.422, 5.971, 20.087], [3.632, 3.647, 23.007], [8.452, 7.912, 18.154], [7.051, 2.206, 15.331], [2.255, 8.871, 20.95], [3.636, 7.148, 23.014], [0.338, 5.445, 17.11], [4.752, 1.899, 23.294], [7.416, 0.146, 24.401], [0.871, 1.899, 24.782], [10.003, 1.898, 23.306], [2.165, 3.646, 24.404], [6.616, 10.19, 20.768], [9.987, 6.66, 10.072], [8.885, 7.15, 23.009], [6.115, 5.398, 24.772], [2.165, 7.147, 24.405], [6.162, 7.146, 22.813], [0.914, 7.15, 22.821], [3.653, 7.217, 19.77], [3.635, 0.15, 23.008], [0.608, 7.308, 19.189], [5.989, 3.022, 19.311], [2.17, 0.147, 24.406], [0.056, 0.28, 19.076], [5.714, 7.155, 20.492], [5.684, 8.512, 18.822], [7.89, 1.035, 20.323], [5.24, 0.519, 19.354], [0.868, 5.402, 24.773], [2.642, 9.65, 17.865], [8.558, 5.4, 24.824], [4.749, 5.397, 23.296], [1.772, 6.862, 20.728], [6.119, 1.9, 24.768], [4.95, 8.982, 21.256], [5.219, 5.312, 21.181], [6.817, 8.395, 17.021], [7.494, 8.454, 20.76], [8.888, 0.147, 23.015], [0.914, 0.146, 22.825], [6.163, 0.146, 22.815], [9.219, 7.526, 14.344], [9.999, 5.4, 23.3], [10.174, 5.675, 21.118], [2.301, 0.835, 14.769], [8.5, 1.942, 17.346], [8.872, 0.625, 15.224], [4.755, 7.148, 15.664], [3.682, 2.35, 18.639], [0.509, 6.559, 14.93], [0.376, 0.178, 16.791], [0.718, 2.779, 18.839], [2.564, 9.887, 14.838], [6.99, 0.024, 16.802], [8.25, 3.848, 13.996], [10.32, 0.091, 15.417], [4.806, 2.033, 19.605], [4.7, 2.063, 21.139], [3.354, 6.751, 16.087], [1.48, 7.843, 16.928], [7.724, 1.216, 16.246], [2.568, 1.652, 16.026], [10.371, 9.142, 14.954], [5.036, 8.636, 15.797], [2.753, 1.519, 13.408], [10.35, 5.335, 15.708], [5.902, 6.523, 16.492], [2.541, 0.597, 19.939], [0.655, 1.031, 14.504]]}, "structure_after_r2SCAN": {"cell_angstrom": [10.5, 10.5, 30.0], "elements": "O O O O Si O Si O O O O O Si O O Si Si Si O Si Si O O O Si O Si O O Si O O O Si O O O O O Si Si O O Si O O O O O Si Si O O O O O O Si Si O Si O O O Si Si O O Si O O Si O O Hf Hf O O O O O O O O O Hf Hf O Hf O Hf Hf Hf Hf O O Hf O Hf O O O O O O O O Hf Hf O Hf Hf Hf O O O Hf O O O O O O Hf O Hf O O O O O O Hf Hf O O O Hf O O O O Hf Hf O P O O P O O O O O O La P P O O La P O O O O P O O O", "tags": "10110000110111101011100100001110110111110001000101110100000011100101001011211212112221121211122221221211121222221122222121121111121221211112221211111111111111111111111111", "positions_angstrom": [[3.625, 9.491, 9.692], [8.443, 6.073, 7.713], [6.065, 5.389, 12.081], [5.098, 10.036, 11.731], [9.724, 2.888, 8.195], [2.887, 0.908, 7.899], [4.263, 3.494, 6.867], [10.034, 6.24, 5.704], [0.884, 9.29, 9.917], [0.769, 0.566, 11.836], [4.219, 4.968, 6.2], [8.984, 6.43, 12.583], [3.574, 0.61, 9.336], [5.218, 5.299, 9.635], [1.018, 5.864, 11.973], [7.697, 0.242, 5.724], [1.934, 1.732, 11.829], [8.454, 5.959, 6.08], [7.295, 1.047, 11.238], [2.157, 4.804, 11.56], [4.705, 6.228, 12.55], [3.634, 6.554, 8.062], [2.22, 6.694, 5.898], [9.042, 2.098, 9.476], [1.938, 1.7, 6.813], [7.77, 4.581, 5.49], [6.352, 8.117, 5.984], [4.83, 7.526, 5.84], [7.815, 5.594, 10.106], [6.052, 0.246, 10.61], [6.753, 3.319, 10.374], [3.028, 2.708, 6.111], [8.925, 8.83, 8.872], [9.092, 5.666, 9.126], [8.655, 2.882, 7.007], [8.786, 3.137, 12.007], [4.458, 7.466, 11.508], [3.479, 5.158, 12.434], [2.799, 1.388, 10.534], [8.072, 2.409, 10.783], [7.491, 9.409, 8.368], [9.236, 10.458, 5.281], [0.541, 7.594, 7.798], [1.025, 9.497, 11.508], [6.641, 9.567, 5.252], [3.904, 3.24, 8.459], [10.012, 4.357, 8.829], [6.703, 9.574, 9.736], [6.643, 8.289, 7.567], [3.784, 5.063, 8.979], [6.459, 4.882, 10.558], [2.516, 9.107, 11.996], [7.672, 0.173, 7.359], [10.481, 8.339, 12.069], [0.144, 10.117, 7.566], [0.609, 8.67, 5.397], [5.844, 3.1, 6.696], [0.024, 8.908, 8.646], [0.727, 7.261, 6.198], [7.322, 1.73, 5.172], [10.236, 6.754, 11.612], [1.569, 3.308, 11.765], [2.546, 5.024, 9.992], [1.306, 0.767, 5.641], [0.179, 10.134, 5.935], [3.946, 8.985, 11.231], [0.671, 2.4, 7.614], [4.958, 6.742, 14.055], [3.73, 6.478, 6.464], [7.495, 7.1, 5.438], [5.125, 1.075, 9.545], [7.357, 3.101, 6.079], [7.506, 8.734, 14.776], [10.489, 2.653, 20.761], [7.469, 7.96, 23.971], [0.572, 4.686, 20.194], [10.075, 9.653, 20.75], [8.616, 2.71, 24.399], [8.849, 4.453, 19.636], [8.943, 4.462, 22.586], [2.171, 5.76, 20.17], [10.416, 4.713, 14.923], [3.366, 6.207, 24.396], [0.969, 4.458, 22.393], [0.93, 9.71, 24.352], [0.893, 11.17, 20.367], [9.344, 2.675, 18.798], [8.618, 9.708, 24.399], [6.926, 4.906, 20.311], [6.217, 4.462, 22.386], [3.735, 10.116, 19.161], [2.045, 2.078, 17.821], [9.113, 8.134, 19.508], [7.469, 4.46, 23.972], [3.372, 9.714, 24.395], [6.176, 9.712, 24.34], [4.808, 9.712, 22.866], [8.699, 6.35, 15.355], [10.06, 9.711, 22.877], [3.371, 2.711, 24.395], [7.466, 6.758, 19.737], [3.688, 4.46, 22.578], [8.349, 8.52, 17.738], [6.841, 2.858, 15.156], [2.286, 9.706, 20.596], [3.692, 7.961, 22.586], [0.197, 6.193, 17.035], [4.808, 2.712, 22.865], [7.472, 0.959, 23.972], [0.927, 2.712, 24.354], [10.06, 2.711, 22.878], [2.222, 4.459, 23.976], [6.69, 11.024, 20.372], [10.026, 6.668, 10.015], [8.941, 7.964, 22.581], [6.172, 6.211, 24.343], [2.222, 7.96, 23.976], [6.218, 7.959, 22.384], [0.971, 7.963, 22.392], [3.63, 8.036, 19.387], [3.692, 0.963, 22.579], [0.628, 8.194, 18.814], [6.114, 3.828, 18.814], [2.226, 0.96, 23.977], [0.194, 1.162, 18.544], [5.758, 7.95, 20.071], [5.63, 9.238, 18.399], [7.962, 1.867, 19.94], [5.334, 1.328, 18.925], [0.924, 6.215, 24.344], [2.66, 10.487, 17.558], [8.614, 6.213, 24.395], [4.805, 6.21, 22.868], [1.78, 7.706, 20.343], [6.176, 2.713, 24.339], [5.026, 9.795, 20.837], [5.256, 6.103, 20.745], [6.716, 8.932, 16.633], [7.537, 9.279, 20.292], [8.944, 0.96, 22.586], [0.97, 0.959, 22.396], [6.219, 0.96, 22.386], [9.037, 7.987, 13.997], [10.056, 6.214, 22.871], [10.195, 6.505, 20.694], [2.078, 1.153, 14.62], [8.438, 2.456, 17.018], [8.679, 1.352, 14.807], [4.666, 7.413, 15.51], [3.792, 3.18, 18.247], [0.312, 7.312, 14.835], [-0.166, -0.023, 16.272], [0.782, 3.627, 18.439], [2.166, 10.184, 14.778], [6.882, 0.562, 16.386], [8.341, 4.299, 13.894], [9.968, 0.486, 14.89], [4.952, 2.852, 19.162], [4.881, 2.915, 20.696], [3.283, 6.989, 15.93], [1.597, 8.568, 16.62], [7.575, 1.803, 15.926], [2.444, 2.069, 15.76], [9.813, 9.875, 13.889], [4.813, 8.929, 15.456], [2.748, 1.596, 13.27], [10.223, 6.039, 15.641], [5.842, 6.988, 16.409], [2.631, 1.442, 19.64], [0.511, 1.538, 14.326]]}, "run_times": ["melt and quench of 2 cells with the learned potential PET-MAD, 64 runs (170 atoms): 2,454 to 5,757 s each on 4 vCPUs (AMD EPYC, Intel Xeon).", "r²SCAN relaxation, 128 runs (170 atoms): 108 to 1,222 s each on 16 vCPUs (AMD EPYC, Intel Xeon).", "HSE06 single point, 4 runs (170 atoms): 408 to 921 s each on 16 vCPUs (AMD EPYC, Intel Xeon)."]}